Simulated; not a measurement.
{"material": "amorphous SiO₂/largely crystalline HfO₂ with an oxide layer of 75% Al and 25% Te", "family": "dipole layers between amorphous silica and largely crystalline hafnia", "design": {"dopant": "Al", "codopant": "Te", "share": 25}, "added_cations_1e14_per_cm2": {"Al": 5.44, "Te": 1.81}, "method": "Learned potentials made this structure. NEP89 quenched the two films, and PET-MAD relaxed them, and then, with every mass set to 25 u, melted the middle of the stack at 5000 K, held it at 3200 K for 4.5 ps, cooled it to 1400 K in 9 ps and then to 100 K, and relaxed it. r²SCAN at 500 eV (PAW, Γ point, dipole correction) then relaxed it for up to 12 steps, towards 0.12 eV/Å. Atoms tagged 0 stayed where the potentials put them, and those tagged 2 moved as one body. The undoped stacks' and crystalline oxides' values were calculated beforehand in the DFT code, with the same PAW files. A threshold shift is the vacuum step of a blank, which is the same stack with a layer of HfO₂, less this stack's.", "check_against_measurements": "This method missed its check: for six elements, differences between mean shifts were 0.32 V off, where 0.25 was allowed and predicting no change gives 0.44. That supports a large change's direction, and not its size. The other quantities are unchecked. Measured with Al alone, in other stacks: +40 mV for each 10¹⁴/cm² (Suarez-Segovia et al., IEEE Electron Device Letters), and +0.12 V for 0.56 nm of its oxide (Zheng et al., IEEE Transactions on Electron Devices, 2022). No measured shift was compared for Te.", "limits": "There is no silicon channel, gate metal or fixed charge, and the layer was put at the interface by hand. The potentials have no explicit long-range electrostatics. PET-MAD's energies favour large dipoles more than r²SCAN's do, so it probably exaggerates differences between layers. The slab's free faces can set its gap. The melt's height is fixed by an assumed volume for each oxide, which the added thickness mostly repeats.", "note": "This is one small glass. Its step scatters from glass to glass by 0.6 to 1.2 V, depending on the layer, so only the mean of many is a prediction. A state's shares are as the DFT code divides it among the atoms, and another division would give other shares.", "zero_of_the_shifts": "The blank only adds HfO₂ to HfO₂, which should shift nothing, yet its vacuum step lies 0.26 ± 0.05 V from that of the stack with no layer, for an unknown cause. So the zero of these shifts is unsure by about that much, and those from the blank were mostly more negative than the measured ones. This layer's mean shift is negative from the blank and positive from the stack with no layer, so the calculation doesn't show which way it moves a threshold.", "threshold_shift_of_all_cells_V": {"mean": -0.056, "standard_error": 0.079, "cells": 127, "mean_from_the_stack_with_no_layer": 0.21}, "r2SCAN": {"vacuum_step_hafnia_less_silica_eV": -1.05, "slab_gap_eV": 4.052, "highest_filled_state_shares": {"Si": 0.02, "O": 0.95, "Hf": 0.0, "Al": 0.03, "Te": 0.0}, "lowest_empty_state_shares": {"Si": 0.02, "O": 0.47, "Hf": 0.0, "Al": 0.02, "Te": 0.49}, "threshold_shift_V": -0.782, "largest_force_left_eV_per_angstrom": 0.079, "dopants": {"Al": {"effective_coordination_number": 3.93, "oxygen_bond_angstrom": 1.756, "share_of_its_oxygens_on_Si": 0.44, "share_of_its_oxygens_on_Hf": 0.44}, "Te": {"effective_coordination_number": 3.48, "oxygen_bond_angstrom": 1.947, "share_of_its_oxygens_on_Si": 0.43, "share_of_its_oxygens_on_Hf": 0.0}}, "Si_O_Si_bridges": 40, "oxygens_on_one_Si": 16, "O_O_bonds": 0}, "structure_from_the_learned_potentials": {"cell_angstrom": [10.5, 10.5, 29.0], "elements": "Si O O O O Si O Si O O O O O O O O Si O O O O Si Si O Si Si Si Si O O O O O O O O O Si O O O Si Si O O O Si O Si Si Si Si O O Si O O O O O O O Si Si O O Si Si O Si O O Hf O O O Hf O O Hf O Hf Hf Hf O O O Hf Hf Hf O O O O O O O O O O O Hf O Hf Hf O O O Hf Hf O Hf O Hf O O O O O Hf Hf O O O O O Hf O O O O Hf Hf O Hf O O O O O O O Hf Hf Al O Al O O Te O O Al Al O O O O O Te Al O O Al O", "tags": "111110011001101000000000011101110111111111001001100110110110101100000001212111111121211212121212122122221121111111212222212221112212211122221222111111111111111111111", "positions_angstrom": [[2.609, 0.125, 11.282], [9.255, 1.8, 17.681], [10.279, 9.51, 12.855], [3.91, 1.36, 14.491], [4.029, 10.336, 10.514], [8.188, 0.898, 6.882], [1.486, 5.811, 5.234], [1.184, 9.225, 13.659], [1.308, 7.634, 13.982], [5.612, 6.841, 7.23], [10.018, 4.666, 8.493], [8.296, 3.244, 10.186], [1.064, 5.621, 12.414], [2.063, 1.444, 7.854], [8.727, 9.278, 10.583], [3.98, 1.221, 5.905], [5.26, 0.381, 6.476], [0.76, 6.857, 7.549], [5.217, 0.581, 8.076], [10.128, 4.132, 5.986], [8.543, 2.496, 7.209], [6.962, 6.324, 8.029], [1.515, 7.2, 6.143], [6.756, 0.891, 6.07], [4.861, 9.972, 9.184], [2.193, 6.72, 14.956], [9.672, 2.399, 10.504], [9.112, 2.305, 16.083], [9.312, 0.175, 5.908], [4.707, 3.362, 12.578], [6.905, 4.638, 11.968], [7.156, 2.351, 13.195], [3.102, 7.544, 6.356], [6.3, 0.606, 14.986], [6.768, 7.173, 13.684], [2.31, 9.598, 12.511], [6.268, 9.42, 9.788], [0.23, 5.108, 11.117], [1.492, 10.437, 10.108], [10.324, 1.734, 9.172], [6.885, 5.504, 9.479], [7.495, 0.993, 14.027], [1.259, 4.335, 5.947], [4.125, 8.691, 8.491], [1.266, 5.658, 9.932], [7.865, 5.227, 7.163], [2.407, 1.551, 6.223], [7.653, 3.058, 16.351], [9.098, 10.145, 11.946], [0.943, 5.465, 8.37], [9.067, 4.085, 7.242], [7.773, 9.175, 9.238], [8.57, 4.565, 18.373], [0.387, 9.993, 7.773], [9.61, 8.311, 16.717], [2.64, 1.604, 11.838], [1.448, 0.438, 5.527], [9.456, 1.174, 11.526], [2.836, 7.486, 16.203], [7.754, 7.709, 8.461], [9.181, 5.603, 11.001], [8.077, 10.421, 8.228], [7.801, 4.759, 10.632], [6.22, 3.674, 13.098], [0.643, 8.482, 5.59], [5.111, 9.277, 6.151], [0.287, 9.986, 6.149], [4.492, 8.036, 7.034], [2.027, 2.975, 5.49], [0.948, 0.635, 8.774], [1.867, 4.512, 7.45], [0.21, 3.481, 11.131], [8.417, 9.736, 22.228], [6.522, 0.823, 18.445], [4.536, 9.729, 23.714], [5.958, 2.844, 19.927], [10.253, 0.818, 19.425], [3.913, 10.187, 16.481], [6.228, 8.204, 18.725], [2.031, 6.163, 17.924], [8.708, 7.667, 18.002], [4.479, 7.869, 19.685], [0.582, 0.974, 23.325], [2.12, 9.422, 17.051], [7.302, 0.987, 21.945], [6.084, 4.372, 17.88], [9.253, 9.839, 17.089], [5.833, 0.982, 23.338], [7.309, 6.193, 18.536], [3.174, 6.22, 22.234], [4.028, 9.837, 20.029], [1.727, 9.722, 23.752], [4.072, 1.884, 17.829], [4.536, 6.223, 23.716], [3.347, 6.142, 20.113], [1.728, 6.219, 23.753], [5.826, 6.09, 19.85], [6.981, 6.235, 23.766], [1.731, 2.72, 23.752], [2.892, 8.05, 18.483], [4.586, 4.479, 21.751], [0.584, 7.972, 23.329], [4.582, 0.977, 21.753], [0.583, 4.472, 23.328], [2.15, 2.764, 18.314], [1.369, 9.849, 15.169], [4.539, 2.731, 23.708], [8.699, 2.66, 20.099], [7.457, 2.787, 18.517], [10.053, 7.977, 19.688], [0.563, 7.952, 17.345], [4.785, 1.178, 19.598], [0.881, 4.36, 18.052], [10.107, 4.416, 19.63], [9.829, 0.986, 21.741], [3.377, 2.726, 20.076], [9.833, 7.98, 21.746], [4.586, 7.971, 21.756], [9.786, 9.735, 23.699], [5.833, 4.482, 23.34], [8.419, 6.235, 22.234], [4.622, 8.809, 14.033], [7.304, 7.983, 21.948], [6.982, 2.733, 23.76], [6.979, 9.733, 23.758], [8.569, 9.773, 19.845], [4.672, 4.477, 19.585], [7.104, 6.149, 16.412], [2.055, 0.972, 21.937], [9.788, 6.23, 23.707], [0.668, 6.317, 19.52], [8.417, 2.736, 22.23], [3.172, 9.723, 22.235], [0.649, 9.589, 19.829], [7.441, 9.615, 18.03], [8.636, 6.329, 20.16], [9.831, 4.484, 21.745], [2.06, 7.97, 21.944], [7.304, 4.489, 21.95], [2.056, 4.471, 21.939], [1.491, 0.709, 18.014], [9.79, 2.732, 23.701], [5.835, 7.979, 23.343], [3.172, 2.723, 22.23], [7.345, 7.497, 15.298], [3.366, 5.993, 14.08], [5.257, 9.782, 15.353], [2.281, 3.639, 13.698], [6.044, 4.368, 14.533], [5.546, 8.077, 12.566], [0.698, 2.573, 19.787], [2.277, 2.665, 16.247], [1.35, 3.774, 15.254], [3.409, 2.316, 13.197], [1.453, 5.498, 15.773], [6.575, 8.85, 16.184], [3.358, 4.634, 18.046], [4.383, 6.753, 11.878], [7.792, 10.291, 12.93], [3.019, 5.17, 12.424], [3.597, 1.476, 16.147], [8.834, 1.188, 14.941], [10.221, 3.285, 15.522], [6.631, 4.489, 16.123], [9.086, 7.765, 15.34]]}, "structure_after_r2SCAN": {"cell_angstrom": [10.5, 10.5, 29.0], "elements": "Si O O O O Si O Si O O O O O O O O Si O O O O Si Si O Si Si Si Si O O O O O O O O O Si O O O Si Si O O O Si O Si Si Si Si O O Si O O O O O O O Si Si O O Si Si O Si O O Hf O O O Hf O O Hf O Hf Hf Hf O O O Hf Hf Hf O O O O O O O O O O O Hf O Hf Hf O O O Hf Hf O Hf O Hf O O O O O Hf Hf O O O O O Hf O O O O Hf Hf O Hf O O O O O O O Hf Hf Al O Al O O Te O O Al Al O O O O O Te Al O O Al O", "tags": "111110011001101000000000011101110111111111001001100110110110101100000001212111111121211212121212122122221121111111212222212221112212211122221222111111111111111111111", "positions_angstrom": [[2.6, 0.191, 11.213], [9.235, 1.87, 17.433], [10.239, 9.594, 12.788], [3.919, 1.484, 14.23], [4.045, 10.363, 10.511], [8.188, 0.898, 6.882], [1.486, 5.811, 5.234], [1.148, 9.338, 13.576], [1.309, 7.751, 13.852], [5.612, 6.841, 7.23], [10.018, 4.666, 8.493], [8.273, 3.281, 10.12], [0.986, 5.726, 12.374], [2.063, 1.444, 7.854], [8.726, 9.289, 10.553], [3.98, 1.221, 5.905], [5.26, 0.381, 6.476], [0.76, 6.857, 7.549], [5.217, 0.581, 8.076], [10.128, 4.132, 5.986], [8.543, 2.496, 7.209], [6.962, 6.324, 8.029], [1.515, 7.2, 6.143], [6.756, 0.891, 6.07], [4.861, 9.972, 9.184], [2.21, 6.816, 14.785], [9.644, 2.443, 10.477], [9.086, 2.403, 15.846], [9.312, 0.175, 5.908], [4.602, 3.511, 12.324], [6.901, 4.676, 11.926], [6.938, 2.328, 13.007], [3.102, 7.544, 6.356], [6.26, 0.665, 14.946], [6.698, 7.172, 13.469], [2.295, 9.747, 12.484], [6.271, 9.42, 9.763], [0.169, 5.169, 11.096], [1.501, 10.378, 10.06], [10.34, 1.747, 9.181], [6.832, 5.514, 9.458], [7.384, 1.043, 13.892], [1.259, 4.335, 5.947], [4.125, 8.691, 8.491], [1.24, 5.688, 9.924], [7.865, 5.227, 7.163], [2.407, 1.551, 6.223], [7.635, 3.159, 16.125], [9.039, 10.193, 11.899], [0.943, 5.465, 8.37], [9.067, 4.085, 7.242], [7.774, 9.174, 9.223], [8.556, 4.66, 18.135], [0.387, 9.993, 7.773], [9.605, 8.376, 16.434], [2.574, 1.719, 11.613], [1.448, 0.438, 5.527], [9.373, 1.227, 11.491], [2.86, 7.566, 16.035], [7.754, 7.709, 8.461], [9.129, 5.666, 10.934], [8.077, 10.421, 8.228], [7.776, 4.785, 10.588], [6.093, 3.708, 12.948], [0.643, 8.482, 5.59], [5.111, 9.277, 6.151], [0.287, 9.986, 6.149], [4.492, 8.036, 7.034], [2.027, 2.975, 5.49], [0.948, 0.635, 8.774], [1.867, 4.512, 7.45], [0.147, 3.542, 11.127], [8.416, 9.848, 21.957], [6.519, 0.911, 18.21], [4.535, 9.841, 23.443], [5.963, 2.939, 19.697], [10.254, 0.965, 19.201], [3.868, 10.277, 16.263], [6.24, 8.312, 18.47], [2.05, 6.269, 17.72], [8.694, 7.766, 17.729], [4.498, 7.98, 19.426], [0.582, 1.086, 23.054], [2.082, 9.553, 16.929], [7.301, 1.099, 21.674], [6.064, 4.452, 17.659], [9.212, 9.909, 16.744], [5.833, 1.094, 23.067], [7.301, 6.295, 18.286], [3.173, 6.332, 21.963], [4.038, 9.947, 19.763], [1.726, 9.834, 23.481], [4.081, 1.992, 17.562], [4.536, 6.335, 23.444], [3.344, 6.247, 19.833], [1.728, 6.331, 23.481], [5.822, 6.196, 19.6], [6.981, 6.347, 23.495], [1.731, 2.832, 23.48], [2.871, 8.171, 18.287], [4.586, 4.591, 21.479], [0.584, 8.084, 23.058], [4.582, 1.089, 21.482], [0.583, 4.584, 23.057], [2.152, 2.886, 18.062], [1.303, 9.972, 15.068], [4.539, 2.843, 23.436], [8.709, 2.747, 19.836], [7.444, 2.875, 18.283], [10.043, 8.094, 19.409], [0.547, 8.051, 17.109], [4.791, 1.281, 19.328], [0.88, 4.476, 17.804], [10.105, 4.541, 19.368], [9.828, 1.098, 21.47], [3.381, 2.833, 19.811], [9.833, 8.093, 21.474], [4.586, 8.084, 21.485], [9.786, 9.848, 23.428], [5.832, 4.594, 23.069], [8.419, 6.347, 21.962], [4.598, 8.868, 13.845], [7.304, 8.095, 21.677], [6.982, 2.845, 23.489], [6.978, 9.845, 23.486], [8.577, 9.88, 19.56], [4.674, 4.574, 19.327], [7.095, 6.188, 16.167], [2.055, 1.084, 21.666], [9.787, 6.342, 23.436], [0.656, 6.43, 19.286], [8.417, 2.848, 21.958], [3.172, 9.835, 21.964], [0.652, 9.7, 19.526], [7.451, 9.721, 17.746], [8.626, 6.451, 19.89], [9.83, 4.596, 21.473], [2.059, 8.082, 21.673], [7.303, 4.601, 21.678], [2.055, 4.583, 21.668], [1.474, 0.865, 17.808], [9.789, 2.844, 23.43], [5.834, 8.091, 23.072], [3.171, 2.836, 21.959], [7.337, 7.519, 15.05], [3.362, 6.092, 13.883], [5.224, 9.795, 15.19], [2.244, 3.752, 13.491], [5.873, 4.358, 14.391], [5.508, 8.13, 12.385], [0.703, 2.714, 19.55], [2.268, 2.751, 15.999], [1.326, 3.883, 15.048], [3.338, 2.434, 12.972], [1.449, 5.594, 15.566], [6.559, 8.854, 15.941], [3.366, 4.735, 17.784], [4.326, 6.841, 11.686], [7.698, 10.305, 12.838], [2.949, 5.278, 12.241], [3.604, 1.572, 15.887], [8.776, 1.316, 14.689], [10.199, 3.38, 15.291], [6.564, 4.549, 15.92], [9.078, 7.772, 15.079]]}, "run_times": ["melt and quench of 2 cells with the learned potential PET-MAD, 64 runs (165 atoms): 1,908 to 4,987 s each on 4 vCPUs (AMD EPYC, Intel Xeon).", "r²SCAN relaxation, 128 runs (165 atoms): 108 to 736 s each on 16 vCPUs (AMD EPYC, Intel Xeon).", "HSE06 single point, 4 runs (165 atoms): 373 to 729 s each on 16 vCPUs (AMD EPYC, Intel Xeon)."]}